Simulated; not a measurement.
{"formula": "LiPuO2(PO4)", "space_group": "P-1", "property": "band gap", "method": {"name": "HSE06, without phonons or spin–orbit coupling", "program": "dft", "known_error": "We have no test on such magnets, and in our tests on four magnetic dioxides of actinides HSE06 missed the measured gap by 0.3 eV on average."}, "notes": ["The least direct gap is taken within one spin.", "Spin–orbit coupling, which is left out, splits a partly filled f shell, and may change this gap markedly.", "Coordinates of k are in the reciprocal axes of the conventional cell.", "The remaining notes are on the crystal's structure and ground state.", "A partly filled 5f shell has several states in r²SCAN, and a calculation can end in one that is up to 0.1 eV per atom above the lowest, with another gap and another ranking of the magnetic orders.", "r²SCAN puts the filled 5f levels of plutonium too high and the empty ones too low, so the real gap may be much wider than r²SCAN's, as it was by 1.5 to 2 eV in our tests of three dioxides.", "r²SCAN can choose the wrong magnetic order, or give one to a crystal that really has none."], "caution": "The crystal's structure or ground state is in some doubt; see the notes after the results.", "structure": {"cell": {"a": 4.931, "b": 5.07, "c": 9.942, "alpha": 89.99, "beta": 82.65, "gamma": 74.74}, "sites": [["Li", "2i", 0.0631, 0.5475, 0.2288], ["Pu", "1a", 0, 0, 0], ["Pu", "1h", 0.5, 0.5, 0.5], ["P", "2i", 0.4289, 0.9719, 0.2557], ["O", "2i", 0.1695, 0.532, 0.5972], ["O", "2i", 0.2316, 0.6759, 0.0083], ["O", "2i", 0.2217, 0.1466, 0.1649], ["O", "2i", 0.2769, 0.1476, 0.8279], ["O", "2i", 0.3107, 0.7356, 0.3136], ["O", "2i", 0.4521, 0.1527, 0.3738]], "relaxed_in": "r²SCAN", "starting_structure": "a guess, made by putting other elements into another crystal's structure, and relaxing or resizing it with learned potentials"}, "values": {"band_gap_eV": 3.16, "gap_type": "indirect", "valence_top_at": "zone-boundary point k = (0.5, 0, 0.5)", "conduction_bottom_at": "zone-boundary point k = (0.5, 0.5, 0)", "least_direct_gap_eV": 3.19, "least_direct_gap_at": "zone-boundary point k = (0.5, 0, 0.5)", "band_gap_with_spin_orbit_eV": null}, "ground_state": {"method": "r²SCAN", "program": "dft", "energy_above_hull_meV_per_atom": 0, "band_gap_eV": 1.5, "band_gap_with_spin_orbit_eV": 1.39, "magnetic_order": "ferromagnetic", "kind_of_order_is_decided_in_this_method": false}, "notes_on_the_results": {"notes": ["Both edges belong to the majority spin.", "HSE06 with spin–orbit coupling isn't set up here for magnets. The change that the coupling makes in r²SCAN would leave a gap of 3.05 eV, but what it does to this partly filled shell there needn't hold in HSE06.", "The remaining notes are on the crystal's structure and ground state.", "The ground state's moments on plutonium are the spins alone, without the orbital moments that spin–orbit coupling brings. The real moments on plutonium, and their order, may be quite different, or they may vanish.", "The magnetic order is undecided, since the lowest states are too close to rank with confidence.", "The gap depends on the order: in r²SCAN and on the same k-points, another state, with opposed spins and no net moment, has a gap that is 0.12 eV wider."]}, "run_times": {"this_property": ["HSE06 single point with band energies, 2 runs (18 atoms, 32 k-points, bands at 4 k-points, spin-polarised): 7.0 to 8.0 min each on 16 vCPUs.", "PBEsol+U single point, 2 runs (18 atoms, 12 k-points, spin-polarised): 15 to 34 s each on 4 vCPUs (Intel Xeon).", "PBEsol+U search for the lowest filling of the orbitals (18 atoms, 12 k-points, spin-polarised, light settings): 2.1 min on 4 vCPUs (Intel Xeon).", "Together these used 4.2 vCPU-hours."]}}